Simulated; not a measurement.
{"formula": "YAuSi", "space_group": "Immm", "property": "Bader charges", "method": {"name": "r²SCAN, with Bader's analysis of the density", "program": "our DFT code", "known_error": "In our tests on over 100 crystals, our DFT code's and VASP's mean charges of an element differed by 0.01 e in the median, and by about 0.3 e at most, in perchlorates, where our DFT code's match a calculation with all the electrons."}, "notes": ["A Bader charge is not an oxidation state: in a salt it's usually smaller, and in an alloy it also counts how the atoms share the space.", "Our own script averages the atoms' charges, and gives any maximum of the density on a bond between two like atoms of a non-metal or metalloid to those atoms.", "Electrons between the atoms, as in an electride, count as an atom's unless the density has a maximum there.", "The values leave out spin–orbit coupling."], "caution": "The crystal's structure or ground state is in some doubt; see the notes after the results.", "values": {"mean_charges_e": {"Y": 1.81, "Au": -1.48, "Si": -0.32}, "mean_basin_volumes_Å3": {"Y": 15.4, "Au": 26.6, "Si": 19.8}}, "structure": {"cell": {"a": 4.252, "b": 7.463, "c": 7.792}, "sites": [["Y", "4i", 0, 0, 0.2615], ["Au", "4g", 0, 0.3156, 0], ["Si", "4h", 0, 0.3435, 0.5]], "relaxed_in": "r²SCAN", "starting_structure": "a calculated one from the Alexandria database"}, "ground_state": {"method": "r²SCAN", "program": "our DFT code", "energy_above_hull_meV_per_atom": 28, "magnetic_order": "none"}, "notes_on_the_results": {"notes": ["The remaining notes are on the crystal's structure and ground state.", "The crystal lies 28 meV per atom above another structure of this formula, a measured one (COD 1510299) in space group P6_3mc."]}, "run_times": {"this_property": ["Our DFT code, r²SCAN single point with Bader charges (6 atoms, 768 k-points): 16 s on 4 vCPUs (Intel Xeon)."]}}